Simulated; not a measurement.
{"formula": "Mg2SiO4", "space_group": "Imma", "property": "Raman spectrum", "method": {"name": "harmonic modes at Γ, from force constants, Born charges and Raman tensors by perturbation theory in r²SCAN, with Placzek's formula for a powder's areas at 532 nm and 300 K, off resonance", "program": "The DFT code, with our own scripts for the modes, their symmetries and their areas", "known_error": "In our tests on 40 insulators, half of 110 measured Raman lines were met within 1.4%, and nine in ten within 7%; the line of largest area was the one that is measured strongest in 8 of 10 crystals (whose spectra we took from memory), and no efficiency was set against a measured one."}, "notes": ["Strongest means of largest area. Widths aren't calculated, and a narrow line may stand taller.", "Only a few kinds of bond are examined in naming a mode's motion, so it may also stretch others.", "The remaining notes are on the crystal's structure and ground state.", "The measured crystal that matches it was made under high pressure, and may be only metastable at normal pressure.", "A real form can lie above another if it is made at high pressure or temperature. DFT can also misrank two forms, as r²SCAN puts rutile above anatase, and hcp Co above bcc.", "The gap in r²SCAN is typically 20 to 30% too narrow, by our tests."], "values": {"lines_allowed_by_symmetry": 39, "strongest_line_cm-1": 916, "strongest_line_percent_of_area": 38, "strongest_line_efficiency_1e-9_per_cm_per_sr": 17, "total_efficiency_1e-9_per_cm_per_sr": 44, "lines": [{"frequency_cm-1": 206, "symmetry": "B2g", "area_percent_of_strongest": "<1", "kinetic_energy_and_motion": "Mg 46%, O 33%, Si 22%"}, {"frequency_cm-1": 225, "symmetry": "B1g", "area_percent_of_strongest": "<1", "kinetic_energy_and_motion": "Mg 92%"}, {"frequency_cm-1": 234, "symmetry": "B3g", "area_percent_of_strongest": 2, "kinetic_energy_and_motion": "O 44%, Si 36%, Mg 20%; shifts Si₂O₇ groups"}, {"frequency_cm-1": 258, "symmetry": "B1g", "area_percent_of_strongest": "<1", "kinetic_energy_and_motion": "O 65%, Si 30%; turns Si₂O₇ groups"}, {"frequency_cm-1": 265, "symmetry": "Ag", "area_percent_of_strongest": 1, "kinetic_energy_and_motion": "O 61%, Si 38%; shifts Si₂O₇ groups"}, {"frequency_cm-1": 276, "symmetry": "B2g", "area_percent_of_strongest": "<1", "kinetic_energy_and_motion": "O 83%"}, {"frequency_cm-1": 280, "symmetry": "B3g", "area_percent_of_strongest": "<1", "kinetic_energy_and_motion": "O 49%, Si 36%; turns Si₂O₇ groups"}, {"frequency_cm-1": 289, "symmetry": "Ag", "area_percent_of_strongest": "<1", "kinetic_energy_and_motion": "Mg 69%, O 23%"}, {"frequency_cm-1": 296, "symmetry": "B3g", "area_percent_of_strongest": "<1", "kinetic_energy_and_motion": "Mg 67%, O 24%"}, {"frequency_cm-1": 300, "symmetry": "B1g", "area_percent_of_strongest": "<1", "kinetic_energy_and_motion": "O 58%, Mg 42%; bends Si₂O₇ groups"}, {"frequency_cm-1": 329, "symmetry": "B2g", "area_percent_of_strongest": "<1", "kinetic_energy_and_motion": "O 54%, Mg 44%; stretches Mg–O"}, {"frequency_cm-1": 346, "symmetry": "Ag", "area_percent_of_strongest": "<1", "kinetic_energy_and_motion": "O 94%; bends Si₂O₇ groups"}, {"frequency_cm-1": 358, "symmetry": "B3g", "area_percent_of_strongest": "<1", "kinetic_energy_and_motion": "Mg 66%, O 29%"}, {"frequency_cm-1": 362, "symmetry": "B1g", "area_percent_of_strongest": "<1", "kinetic_energy_and_motion": "O 98%; bends Si₂O₇ groups"}, {"frequency_cm-1": 371, "symmetry": "B2g", "area_percent_of_strongest": "<1", "kinetic_energy_and_motion": "Mg 66%, O 34%"}, {"frequency_cm-1": 374, "symmetry": "B1g", "area_percent_of_strongest": "<1", "kinetic_energy_and_motion": "Mg 56%, O 44%; stretches Mg–O"}, {"frequency_cm-1": 389, "symmetry": "B2g", "area_percent_of_strongest": "<1", "kinetic_energy_and_motion": "O 68%, Mg 28%; bends Si₂O₇ groups"}, {"frequency_cm-1": 401, "symmetry": "B3g", "area_percent_of_strongest": "<1", "kinetic_energy_and_motion": "O 78%, Mg 18%; bends Si₂O₇ groups"}, {"frequency_cm-1": 404, "symmetry": "Ag", "area_percent_of_strongest": "<1", "kinetic_energy_and_motion": "O 60%, Mg 23%, Si 16%; bends Si₂O₇ groups"}, {"frequency_cm-1": 427, "symmetry": "B3g", "area_percent_of_strongest": 2, "kinetic_energy_and_motion": "Mg 64%, O 35%"}, {"frequency_cm-1": 428, "symmetry": "Ag", "area_percent_of_strongest": 2, "kinetic_energy_and_motion": "Mg 54%, O 30%, Si 15%"}, {"frequency_cm-1": 450, "symmetry": "Ag", "area_percent_of_strongest": 6, "kinetic_energy_and_motion": "O 87%; stretches Mg–O"}, {"frequency_cm-1": 455, "symmetry": "B1g", "area_percent_of_strongest": "<1", "kinetic_energy_and_motion": "O 70%, Si 25%; bends Si₂O₇ groups"}, {"frequency_cm-1": 492, "symmetry": "B3g", "area_percent_of_strongest": "<1", "kinetic_energy_and_motion": "O 73%, Si 21%; bends Si₂O₇ groups"}, {"frequency_cm-1": 493, "symmetry": "B2g", "area_percent_of_strongest": "<1", "kinetic_energy_and_motion": "O 96%; bends Si₂O₇ groups"}, {"frequency_cm-1": 524, "symmetry": "B3g", "area_percent_of_strongest": "<1", "kinetic_energy_and_motion": "O 67%, Mg 30%; stretches Mg–O"}, {"frequency_cm-1": 555, "symmetry": "Ag", "area_percent_of_strongest": 20, "kinetic_energy_and_motion": "O 75%, Mg 24%; stretches Mg–O"}, {"frequency_cm-1": 581, "symmetry": "B2g", "area_percent_of_strongest": 3, "kinetic_energy_and_motion": "O 84%; bends Si₂O₇ groups"}, {"frequency_cm-1": 587, "symmetry": "B3g", "area_percent_of_strongest": "<1", "kinetic_energy_and_motion": "O 74%; bends Si₂O₇ groups"}, {"frequency_cm-1": 615, "symmetry": "B2g", "area_percent_of_strongest": "<1", "kinetic_energy_and_motion": "O 94%; stretches Mg–O"}, {"frequency_cm-1": 619, "symmetry": "Ag", "area_percent_of_strongest": 11, "kinetic_energy_and_motion": "O 80%; bends Si₂O₇ groups"}, {"frequency_cm-1": 720, "symmetry": "Ag", "area_percent_of_strongest": 60, "kinetic_energy_and_motion": "O 64%, Si 36%; stretches Si–O symmetrically"}, {"frequency_cm-1": 781, "symmetry": "B3g", "area_percent_of_strongest": 13, "kinetic_energy_and_motion": "O 69%, Si 30%; stretches Si–O"}, {"frequency_cm-1": 836, "symmetry": "B3g", "area_percent_of_strongest": "<1", "kinetic_energy_and_motion": "O 95%; stretches Si–O"}, {"frequency_cm-1": 886, "symmetry": "Ag", "area_percent_of_strongest": 9, "kinetic_energy_and_motion": "O 52%, Si 48%; stretches Si–O antisymmetrically"}, {"frequency_cm-1": 888, "symmetry": "B1g", "area_percent_of_strongest": "<1", "kinetic_energy_and_motion": "O 58%, Si 42%; stretches Si–O antisymmetrically"}, {"frequency_cm-1": 908, "symmetry": "B2g", "area_percent_of_strongest": 17, "kinetic_energy_and_motion": "O 55%, Si 45%; stretches Si–O antisymmetrically"}, {"frequency_cm-1": 916, "symmetry": "Ag", "area_percent_of_strongest": 100, "kinetic_energy_and_motion": "O 75%, Si 24%; stretches Si–O symmetrically"}, {"frequency_cm-1": 931, "symmetry": "B3g", "area_percent_of_strongest": 5, "kinetic_energy_and_motion": "O 63%, Si 36%; stretches Si–O antisymmetrically"}], "optical_modes_by_where_symmetry_allows_them": {"Raman": "11Ag + 7B1g + 9B2g + 12B3g", "infrared": "13B1u + 12B2u + 10B3u", "neither Raman nor infrared": "7Au"}, "mean_electronic_permittivity": 2.87}, "structure": {"cell": {"a": 5.7, "b": 11.439, "c": 8.248}, "sites": [["Mg", "4a", 0, 0, 0], ["Mg", "4e", 0, 0.25, 0.0289], ["Mg", "8g", 0.25, 0.6275, 0.25], ["Si", "8h", 0, 0.1198, 0.3831], ["O", "4e", 0, 0.25, 0.2828], ["O", "4e", 0, 0.25, 0.7826], ["O", "8h", 0, 0.0098, 0.2553], ["O", "16j", 0.239, 0.1227, 0.4926]], "relaxed_in": "r²SCAN", "starting_structure": "a measured one from the Crystallography Open Database"}, "ground_state": {"method": "r²SCAN", "program": "dft", "energy_above_hull_meV_per_atom": 38, "magnetic_order": "none"}, "notes_on_the_results": {"notes": ["In the vibration at 916 cm⁻¹, with the largest move of an atom taken as 0.1 Å, the first-order changes of length include −0.07 to +0.13 Å for Si–O (1.64 to 1.70 Å long, and changing most at 1.64) and −0.06 to +0.01 Å for Mg–O (2.02 to 2.12 Å long, and changing most at 2.05).", "For the three strongest lines, the sites with at least 15% of the kinetic energy are: O4 (62%) and Si (24%) in the Ag line at 916 cm⁻¹; Si (36%), O1 (33%) and O4 (21%) in the Ag line at 720 cm⁻¹; O4 (30%) and O1 (23%) in the Ag line at 555 cm⁻¹. An element's sites are numbered in the structure's order.", "A separate calculation of its harmonic spectrum, by frozen waves, found no imaginary mode at its own wavevectors.", "The remaining notes are on the crystal's structure and ground state.", "The crystal lies 38 meV per atom above another structure of this formula, a measured one (COD 9014297) in space group Pnma."]}, "run_times": {"this_property": ["r²SCAN DFPT Γ-point phonons, permittivity and Born charges with their ground state (28 atoms, 32 k-points, further k-points of its own for the field's response): 82 s on 4 vCPUs (AMD EPYC 9R05).", "r²SCAN DFPT Raman tensors and χ⁽²⁾ with their ground state (28 atoms, 3×3×3 k-mesh, 4×4×4 k-mesh for the density and further k-points of its own for the field's response): 66 s on 16 vCPUs (AMD EPYC).", "Together these used 23 vCPU-minutes."]}}